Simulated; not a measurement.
{"formula": "C9H9NO2S", "space_group": "P-1", "property": "refractive index and optical absorption", "method": {"name": "r²SCAN+rVV10 by independent particles, moved to HSE06's gap, without excitons, local fields, phonons or spin–orbit coupling", "program": "dft", "known_error": "In our tests on three crystals of molecules or rare-gas atoms the refractive index was 6 to 9% too high, partly because their relaxed cells are denser than the measured ones."}, "notes": ["Local fields, which are strong in a molecule or a molecular ion, would lower the index most along its bonds, and can halve the birefringence, though they hardly changed a carbonate's.", "The onsets rest on HSE06's gap, which is too narrow in such crystals, and leave out excitons, which lower a real edge and so take back much of that error, or reverse it. In our two tests, that gap lay 0.3 and 0.4 eV above the measured edge of absorption.", "Coordinates of k are in the reciprocal axes of the conventional cell.", "The remaining notes are on the crystal's structure and ground state.", "In a crystal of molecules, the gap in r²SCAN+rVV10 was typically 35 to 45% narrower than by G₀W₀ in our tests."], "structure": {"cell": {"a": 5.435, "b": 8.09, "c": 10.355, "alpha": 79.96, "beta": 85.8, "gamma": 74.44}, "sites": [["C", "2i", 0.0216, 0.1238, 0.215], ["C", "2i", 0.0325, 0.8392, 0.1686], ["C", "2i", 0.1377, 0.9809, 0.1546], ["C", "2i", 0.1559, 0.6801, 0.1059], ["C", "2i", 0.1929, 0.1583, 0.7568], ["C", "2i", 0.1873, 0.7185, 0.4945], ["C", "2i", 0.2027, 0.8761, 0.7114], ["C", "2i", 0.3108, 0.0159, 0.6966], ["C", "2i", 0.3883, 0.6924, 0.0315], ["H", "2i", -0.0116, 0.7229, 0.5215], ["H", "2i", 0.0206, 0.6585, 0.0411], ["H", "2i", 0.1044, 0.2334, 0.2029], ["H", "2i", 0.2045, 0.838, 0.4317], ["H", "2i", 0.2026, 0.5635, 0.1809], ["H", "2i", 0.2739, 0.2689, 0.7454], ["H", "2i", 0.274, 0.6058, 0.4467], ["H", "2i", 0.311, 0.982, 0.096], ["H", "2i", 0.4866, 0.0116, 0.6394], ["O", "2i", 0.3161, 0.5385, 0.725], ["O", "2i", 0.3839, 0.3018, 0.3965], ["N", "2i", 0.4272, 0.2933, 0.0267], ["S", "2i", 0.3553, 0.6914, 0.6393]], "relaxed_in": "r²SCAN+rVV10", "starting_structure": "a measured one from the Crystallography Open Database"}, "values": {"refractive_index_at_long_wavelengths": 1.73, "electronic_permittivity": 3.0, "refractive_index_at_589_nm": 1.77, "refractive_index_at_589_nm_by_polarisation": {"at 38° from c": 1.56, "at 9° from b": 1.83, "at 40° from a": 1.9}, "birefringence_at_long_wavelengths": 0.311, "birefringence_at_589_nm": 0.342, "abbe_number": 29, "onset_of_direct_absorption_at_1_per_μm_eV": 5.29, "onset_above_band_gap_eV": 0.06, "onset_of_direct_absorption_at_10_per_μm_eV": 5.33, "direct_absorption_at_589_nm_per_μm": 0, "efficiency_of_an_ideal_solar_cell_0.5_μm_thick_by_direct_absorption_percent": 0.0}, "ground_state": {"method": "r²SCAN+rVV10", "program": "dft", "energy_above_hull_meV_per_atom": 246, "magnetic_order": "none"}, "notes_on_the_results": {"notes": ["Every transition is moved up by 0.75 eV, which makes the least direct gap 5.23 eV, as in HSE06. That is also its band gap, to within 0.02 eV.", "The transition across r²SCAN+rVV10's least direct gap, at the zone-boundary point k = (0.5, 0.5, 0), is forbidden or nearly so: its Kane energy 2|p|²/m is under 0.01 eV. The first transition at that point whose mean Kane energy is 1 eV or more lies 0.13 eV higher.", "Some polarisation reaches 1 per μm at 5.26 eV, and at 5.44 eV all of them do, a spread of 0.18 eV. The first polarisation lies at 15° from a and the last at 42° from c, 79° apart.", "Up to 12 eV, the mean ε₂, smoothed by 0.1 eV, has 5 peaks, of which the lowest in energy and the most prominent are 5.9 at 5.5 eV, 5.1 at 6.0 eV, 3.6 at 8.9 eV and 2.6 at 10.8 eV.", "The remaining notes are on the crystal's structure and ground state.", "Its volume ends 7% smaller than in the measured structure from which it began. The calculation leaves out thermal and zero-point expansion."]}, "run_times": {"this_property": ["HSE06 single point with band energies (44 atoms, 18 k-points, bands at 7 k-points): 25 s on 16 vCPUs (AMD EPYC).", "r²SCAN+rVV10 single point with independent-particle optics (44 atoms, 40 k-points, 174 bands, k·p interpolation between the k-points): 28 s on 16 vCPUs (AMD EPYC).", "r²SCAN+rVV10 single point with independent-particle optics (44 atoms, 40 k-points, 1 k-point for the optics, 67 empty bands): 21 s on 16 vCPUs (AMD EPYC).", "Together these used 20 vCPU-minutes."]}}